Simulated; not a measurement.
{"formula": "TaVRhPt", "space_group": "Pmmm", "property": "electric field gradients and quadrupole couplings", "method": {"name": "r²SCAN", "program": "dft", "known_error": "These runs use the DFT code's usual PAW data, as the ground state did."}, "notes": ["The gradients are for atoms at rest. Vzz is the tensor's principal value of largest size. A coupling is the size of eQVzz/h, for the isotope's tabulated quadrupole moment Q (Stone, IAEA, INDC(NDS)-0833, 2021).", "Spin–orbit coupling is left out, which can move the gradients at and beside Ta and Pt. In our tests it moved some heavy elements' by next to nothing, and Bi's in Bi₂Se₃ by over half.", "We haven't compared a gradient at Pt with measurement, so the known error doesn't cover it.", "The remaining notes are on the crystal's structure and ground state.", "r²SCAN can give a metal moments that are too large, or that the real one lacks, and can choose the wrong order."], "caution": "Some of these results are doubtful; see the notes after them.", "structure": {"cell": {"a": 3.888, "b": 3.882, "c": 3.96}, "sites": [["Ta", "1a", 0, 0, 0], ["V", "1d", 0.5, 0, 0.5], ["Rh", "1f", 0.5, 0.5, 0], ["Pt", "1g", 0, 0.5, 0.5]], "relaxed_in": "r²SCAN", "starting_structure": "a calculated one from the Alexandria database"}, "values": {"sites": {"Ta": {"Vzz_1e21_V_per_m2": -4.27, "asymmetry": 0.53, "isotope": "181Ta", "quadrupole_coupling_size_MHz": 327, "highest_NQR_line_MHz": 68.0}, "V": {"Vzz_1e21_V_per_m2": 0.68, "asymmetry": 0.12, "isotope": "51V", "quadrupole_coupling_size_MHz": 0.86, "highest_NQR_line_MHz": 0.184}, "Rh": {"Vzz_1e21_V_per_m2": -2.11, "asymmetry": 0.49}, "Pt": {"Vzz_1e21_V_per_m2": -6.72, "asymmetry": 0.18, "Vzz_axis": "along b"}}}, "ground_state": {"method": "r²SCAN", "program": "dft", "energy_above_hull_meV_per_atom": 10, "magnetic_order": "antiferromagnetic"}, "notes_on_the_results": {"notes": ["By Löwdin's projections in the DFT code, Pt's d orbitals hold 8.82 electrons, and dxy + dx²−y² − (dxz + dyz)/2 − dz² is +0.01, with z along the axis of Vzz. These counts move charge from anions to cations, so they compare only between sites with like neighbours, and to about 0.03 electron. A positive imbalance makes Vzz more positive, but uneven p orbitals, which aren't counted, often outweigh it.", "The gradient at Pt is what is left of large parts that cancel.", "At Ta, V and Rh, a coarser mesh of k-points may change the gradient by up to a quarter, or by 0.04 × 10²¹ V/m² where it is small.", "The gradients are those of the magnetic state, whose order, uneven filling of the orbitals or slight distortion can give a site a gradient or an asymmetry that the structure's symmetry forbids. Where it makes a site's atoms differ, the largest is given. Vzz runs from −6.72 to −5.65 at Pt and from −2.11 to −1.43 at Rh. An NQR line leaves out the hyperfine field of that order, which would split it."]}, "run_times": {"this_property": ["r²SCAN single point with electric field gradients (16 atoms, 792 k-points, spin-polarised): 1.9 min on 16 vCPUs (Intel Xeon).", "r²SCAN single point with electric field gradients on a coarser k-mesh as a check (16 atoms, 400 k-points, spin-polarised): 2.1 min on 16 vCPUs (Intel Xeon).", "r²SCAN single point (16 atoms, 864 k-points, spin-polarised): 2.0 min on 16 vCPUs (AMD EPYC).", "Together these used 97 vCPU-minutes."]}}